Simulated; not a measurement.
{"formula": "SrHfS3", "space_group": "Pnma", "property": "Bader charges", "method": {"name": "r²SCAN, with Bader's analysis of the density", "program": "our DFT code", "known_error": "In our tests on over 100 crystals, our DFT code's and VASP's mean charges of an element differed by 0.01 e in the median, and by about 0.3 e at most, in perchlorates, where our DFT code's match a calculation with all the electrons."}, "notes": ["A Bader charge is not an oxidation state: in a salt it's usually smaller, and in an alloy it also counts how the atoms share the space.", "Our own script averages the atoms' charges, and gives any maximum of the density on a bond between two like atoms of a non-metal or metalloid to those atoms.", "The values leave out spin–orbit coupling.", "The remaining notes are on the crystal's structure and ground state.", "The gap in r²SCAN is typically 20 to 30% too narrow, by our tests.", "With spin–orbit coupling a gap in r²SCAN is usually too narrow, so it needn't be nearer the real one than the gap without."], "caution": "The crystal's structure or ground state is in some doubt; see the notes after the results.", "structure": {"cell": {"a": 7.088, "b": 9.746, "c": 6.741}, "sites": [["Sr", "4c", 0.0768, 0.25, 0.4768], ["Hf", "4a", 0, 0, 0], ["S", "4c", 0.4823, 0.25, 0.5941], ["S", "8d", 0.1981, 0.548, 0.694]], "relaxed_in": "r²SCAN", "starting_structure": "a calculated one from the Materials Project"}, "values": {"mean_charges_e": {"Sr": 1.57, "Hf": 2.27, "S": -1.28}, "mean_basin_volumes_Å3": {"Sr": 18.6, "Hf": 12.2, "S": 28.5}}, "ground_state": {"method": "r²SCAN", "program": "our DFT code", "energy_above_hull_meV_per_atom": 7, "magnetic_order": "none"}, "notes_on_the_results": {"notes": ["The remaining notes are on the crystal's structure and ground state.", "The crystal lies 7 meV per atom above another structure of this formula, one from OQMD in space group Pnma too but with its atoms arranged differently."]}, "run_times": {"this_property": ["Our DFT code, r²SCAN single point with Bader charges (20 atoms, 90 k-points): 33 s on 4 vCPUs (AMD EPYC)."]}}